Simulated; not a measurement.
{"formula": "Fr2NaMoF6", "space_group": "Fm-3m", "property": "effective masses", "method": {"name": "r²SCAN+U without spin–orbit coupling or phonons, as the bare bands' conductivity masses, averaged over each edge's carriers at 300 K", "program": "The DFT code and BoltzTraP2 26.3.1"}, "notes": ["The distance to the next band is the least at one k-point, among the states within 0.1 eV of the edge.", "A density-of-states mass is that of one band with both spins which would hold as many carriers.", "Spin–orbit coupling on its heavy atoms can change the masses markedly.", "The moments are held in their order, which a real crystal may have lost at 300 K. Another order, even of nearly the same energy, can halve or double a heavy mass.", "These masses can depend strongly on the U, and with the same U two codes differed by a quarter in one of our tests. Real carriers in such a crystal may hop as small polarons, which are left out.", "The remaining notes are on the crystal's structure and ground state.", "Nearly all the compounds of Fr from which the hull is built are copies of like elements' compounds, so a missing competing phase is likelier than usual.", "The gap in r²SCAN+U may be too narrow, but a U on Mo or W can also open a gap in a crystal that is really a metal.", "r²SCAN+U can choose the wrong magnetic order, or give one to a crystal that really has none."], "caution": "Some of these results are doubtful; see the notes after them.", "values": {"electron_mass_mₑ": 0.4, "electron_density_of_states_mass_mₑ": 0.25, "effective_density_of_conduction_states_at_300_K_per_cm3": 3.1e+18, "conduction_bottom_at": "Γ", "distance_to_the_next_conduction_band_of_its_spin_eV": 0.65, "distance_to_the_conduction_bottom_of_the_other_spin_eV": 0.23, "hole_mass_mₑ": 24, "hole_density_of_states_mass_mₑ": 26, "effective_density_of_valence_states_at_300_K_per_cm3": 3.4e+21, "valence_top_at": "X", "distance_to_the_next_valence_band_of_its_spin_eV": 0.0, "distance_to_the_valence_top_of_the_other_spin_eV": 2.77}, "structure": {"cell": {"a": 8.978}, "sites": [["Fr", "8c", 0.25, 0.25, 0.25], ["Na", "4a", 0, 0, 0], ["Mo", "4b", 0.5, 0.5, 0.5], ["F", "24e", 0.268, 0, 0]], "relaxed_in": "r²SCAN+U (U = 2.7 eV on Mo)", "starting_structure": "a guess, made by putting other elements into another crystal's structure, with its cell estimated from like compounds, by learned potentials and a fit to DFT's volumes"}, "ground_state": {"method": "r²SCAN+U", "program": "dft", "energy_above_hull_meV_per_atom": 0, "magnetic_order": "ferromagnetic", "kind_of_order_is_decided_in_this_method": false}, "notes_on_the_results": {"notes": ["Two bands of one spin meet at the valence top, to within 5 meV.", "HSE06 puts the conduction bottom in the other spin, so the electrons' masses may differ from these.", "The remaining notes are on the crystal's structure and ground state.", "The magnetic order is undecided, since the lowest states are too close to rank with confidence.", "The gap depends on the order: in r²SCAN+U and on the same k-points, another state, with opposed spins and no net moment, has a gap that is 0.11 eV wider."], "on_the_method": {"known_error": "We have no test on magnets or on bands as narrow as its holes', whose masses depend strongly on the functional and the U, and whose real carriers often hop as small polarons."}}, "run_times": {"this_property": ["r²SCAN+U single point with band energies, 4 runs (10 atoms, 6×6×6 k-mesh, spin-polarised): from 16 s (bands at 31 k-points) to 42 s (bands at 20 k-points) on 4 vCPUs, summing to 1.9 min.", "r²SCAN+U single point with band energies, 3 runs (10 atoms, 6×6×6 k-mesh, spin-polarised): from 10 s (bands at 78 k-points) to 38 s (bands at 320 k-points) on 16 vCPUs, summing to 81 s.", "BoltzTraP2, band interpolation and Boltzmann transport (10 atoms, 8 bands, 107 irreducible k-points): 11 s on 4 vCPUs (AMD EPYC).", "Together these used 30 vCPU-minutes."]}}